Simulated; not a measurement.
{"formula": "BaCuScTe3", "space_group": "Cmcm", "property": "Seebeck coefficient against doping and temperature", "of": {"carriers": "holes"}, "method": {"name": "Boltzmann equation at a constant relaxation time, on HSE06's bands with spin–orbit coupling, as our own script fitted them to its levels and r²SCAN's", "program": "The DFT code and BoltzTraP2 26.3.1", "known_error": "In our tests on 16 doped crystals with gaps under 1 eV in r²SCAN, it missed 66 measured coefficients by 20 μV/K in the median, and nine in ten by under 70. Our checks add no k-points between the lines that a note describes, so a value can occasionally be off by several times what they show, above all where many bands cross near an edge, as in a supercell."}, "notes": ["Each mass is that of one parabolic band with as many holes and the same conductivity or Seebeck coefficient. Those are of the holes alone, and count the undoped crystal's own among them.", "The values without an axis are for grains of all orientations side by side.", "While one sign of carrier conducts, the coefficient depends on how the relaxation time changes with energy, and not on its length. The second set of values has scattering in proportion to the density of states, which in doped crystals missed measurements by more, nearly always falling short, and sometimes had the wrong sign.", "Doping only moves the Fermi level in the static crystal's bands, which is crude at 10²¹ per cm³. Phonon drag and polarons are left out, and whether the crystal can be so doped or so heated isn't calculated.", "The remaining notes are on the crystal's structure and ground state.", "r²SCAN+rVV10 puts Cu's and Ag's filled d levels too high, so such a compound's gap is typically 0.6 to 1.1 eV too narrow, and can close.", "With spin–orbit coupling a gap in r²SCAN+rVV10 is usually too narrow, so it needn't be nearer the real one than the gap without."], "caution": "Some of these results are doubtful; see the notes after them.", "values": {"net_doping_per_cm3": [1e+18, 1e+19, 1e+20, 1e+21], "seebeck_coefficient_microvolt_per_K": {"300 K": [343, 163, 64, null], "600 K": [449, 264, 123, null], "900 K": [248, 329, 173, null]}, "seebeck_coefficient_with_scattering_by_density_of_states_microvolt_per_K": {"300 K": [286, 109, 12, null], "600 K": [374, 186, 45, null], "900 K": [267, 240, 83, null]}, "seebeck_coefficient_by_axis_microvolt_per_K": {"a": {"300 K": [341, 160, 56, null], "600 K": [440, 255, 114, null], "900 K": [178, 317, 166, null]}, "b": {"300 K": [350, 171, 78, null], "600 K": [465, 283, 138, null], "900 K": [220, 345, 183, null]}, "c": {"300 K": [344, 163, 65, null], "600 K": [454, 266, 127, null], "900 K": [368, 337, 176, null]}}, "conductivity_over_relaxation_time_1e18_per_ohm_m_s": {"300 K": [0.092, 0.86, 6.3, null], "600 K": [0.077, 0.74, 6.0, null], "900 K": [0.13, 0.65, 5.7, null]}, "conductivity_over_relaxation_time_by_axis_1e18_per_ohm_m_s": {"a": {"300 K": [0.14, 1.3, 8.5, null], "600 K": [0.11, 1.0, 8.0, null], "900 K": [0.2, 0.9, 7.4, null]}, "b": {"300 K": [0.039, 0.37, 3.3, null], "600 K": [0.036, 0.35, 3.3, null], "900 K": [0.071, 0.34, 3.2, null]}, "c": {"300 K": [0.099, 0.93, 7.0, null], "600 K": [0.084, 0.81, 6.8, null], "900 K": [0.13, 0.72, 6.4, null]}}, "undoped_seebeck_coefficient_microvolt_per_K": {"300 K": 254, "600 K": 94, "900 K": 53}, "undoped_seebeck_coefficient_with_scattering_by_density_of_states_microvolt_per_K": {"300 K": 638, "600 K": 276, "900 K": 153}, "undoped_seebeck_coefficient_by_axis_microvolt_per_K": {"a": {"300 K": 150, "600 K": 9, "900 K": -36}, "b": {"300 K": -5, "600 K": -15, "900 K": 8}, "c": {"300 K": 590, "600 K": 320, "900 K": 248}}, "undoped_conductivity_over_relaxation_time_1e18_per_ohm_m_s": {"300 K": 1e-05, "600 K": 0.0088, "900 K": 0.11}, "undoped_conductivity_over_relaxation_time_by_axis_1e18_per_ohm_m_s": {"a": {"300 K": 1.6e-05, "600 K": 0.014, "900 K": 0.18}, "b": {"300 K": 5.1e-06, "600 K": 0.0048, "900 K": 0.063}, "c": {"300 K": 8.8e-06, "600 K": 0.0076, "900 K": 0.095}}, "undoped_carriers_of_each_sign_per_cm3": {"300 K": 67000000000000.0, "600 K": 6.8e+16, "900 K": 9.6e+17}, "fermi_level_below_the_valence_band_top_eV": {"300 K": [-0.04, 0.04, 0.19, null], "600 K": [-0.14, -0.01, 0.17, null], "900 K": [-0.24, -0.09, 0.13, null]}, "conductivity_mass_in_electron_masses": {"300 K": [0.31, 0.33, 0.45, null], "600 K": [0.37, 0.38, 0.47, null], "900 K": [0.43, 0.44, 0.5, null]}, "seebeck_mass_in_electron_masses": {"300 K": [0.31, 0.32, 0.47, null], "600 K": [0.37, 0.38, 0.5, null], "900 K": [0.45, 0.46, 0.54, null]}, "highest_power_factor_over_relaxation_time_1e10_W_per_m_K2_s": {"300 K": 3.1, "600 K": 11, "900 K": 20}, "doping_at_that_power_factor_per_cm3": {"300 K": 3e+20, "600 K": 3e+20, "900 K": 3e+20}, "seebeck_coefficient_at_that_power_factor_microvolt_per_K": {"300 K": 46, "600 K": 83, "900 K": 116}, "with_a_coefficient_of_at_least_100_microvolt_per_K": {"highest_power_factor_over_relaxation_time_1e10_W_per_m_K2_s": {"300 K": 2.3, "600 K": 10}, "doping_at_that_power_factor_per_cm3": {"300 K": 2e+19, "600 K": 2e+20}, "seebeck_coefficient_at_that_power_factor_microvolt_per_K": {"300 K": 135, "600 K": 101}}, "gap_of_these_bands_eV": 0.6}, "structure": {"cell": {"a": 4.317, "b": 14.662, "c": 10.981}, "sites": [["Ba", "4c", 0, 0.2485, 0.25], ["Cu", "4c", 0, 0.5344, 0.25], ["Sc", "4a", 0, 0, 0], ["Te", "4c", 0, 0.9328, 0.25], ["Te", "8f", 0, 0.3672, 0.5523]], "relaxed_in": "r²SCAN+rVV10", "starting_structure": "a calculated one, made by putting other elements into a structure from the Materials Project or the Crystallography Open Database and relaxing it with the learned potential PET-OMat"}, "ground_state": {"method": "r²SCAN+rVV10", "program": "dft", "energy_above_hull_meV_per_atom": 0, "magnetic_order": "none"}, "notes_on_the_results": {"notes": ["The bands are r²SCAN's, corrected by a fit to HSE06's own levels at 36 k-points. Near the edges the fit misses a point that is left out of it by about 2 meV, on average.", "The bands have a gap of 0.60 eV, against a gap of 0.25 eV in r²SCAN with spin–orbit coupling. HSE06 was made self-consistent on a thin k-mesh, which can widen a narrow gap by about 0.05 eV.", "Within 0.3 eV of their top, the valence bands have maxima at Γ (one valley) and at Γ (one valley, 0.18 eV lower).", "The sums count the calculated bands' states within 1.2 eV of the band edges, with BoltzTraP2's limit on the Fermi function's argument (fd._FD_XMAX) set to 60. For the second set, our script finds the mean squared velocity at each energy in bins of 0.005 meV, on up to eight randomly shifted k-meshes.", "BoltzTraP2 interpolated the bands from 222 k-points that symmetry leaves distinct, and misses further points near the edges by about 1 meV. The crystal's lattice planes lie up to 11.0 Å apart, so each k-point near a band edge was put on a line of 12 across the zone, at right angles to those planes. As a check, the sums were repeated with lines of half as many, and with a Fourier series that is smoother from one line to the next, each time with other random shifts. That changes the given tables of Seebeck coefficients and conductivities by 4% or less, with a coefficient's size taken as at least 86 μV/K and at most 500.", "The undoped crystal's own electrons and holes change the coefficient by 10 μV/K or more up to 10¹⁸ per cm³ at 900 K, and the second set's often at heavier doping and lower temperature too. Those values hang on the gap, and on giving electrons and holes the same relaxation time.", "The undoped values hang on the gap, and the coefficient above all on the assumption that electrons and holes have the same relaxation time. At 300 and 600 K they hold only for a perfect crystal, since a real one's defects can outnumber so few carriers.", "A null Seebeck coefficient at one doping is where the Fermi level would lie over 0.5 eV beyond the gap, which wasn't calculated.", "The highest power factor is sought among the dopings of 10¹⁷ to 10²¹ per cm³ that give the coefficient the carriers' own sign, and leave the Fermi level within 0.5 eV of the gap. At 300 and 600 K its coefficient is under 100 μV/K in size, so the carriers' own conduction of heat would leave a poor thermoelectric."]}, "run_times": {"this_property": ["r²SCAN single point, 2 runs (12 atoms): 7 s (48 k-points) and 11 s (120 k-points) on 4 vCPUs (AMD EPYC).", "r²SCAN single point with band energies (12 atoms, 80 k-points, bands at 71 k-points): 17 s on 16 vCPUs (AMD EPYC).", "r²SCAN single point with band energies (12 atoms, 80 k-points, bands at 15 k-points): 10 s on 4 vCPUs (AMD EPYC).", "r²SCAN+SOC single point with band energies, 5 runs (12 atoms, 81 k-points): from 16 s (bands at 6 k-points) to 60 s (bands at 28 k-points) on 16 vCPUs, summing to 3.4 min.", "Gaussian-process model of a hybrid's correction to the bands, 3 runs: 1 to 2 s each on 4 vCPUs (AMD EPYC), summing to 5 s.", "HSE06+SOC single point with band energies, 3 runs (12 atoms, 12 k-points, light settings): from 65 s to 2.5 min (both of those: bands at 9 k-points) on 32 vCPUs, summing to 5.2 min.", "r²SCAN+SOC single point with band energies, 2 runs (12 atoms, 81 k-points, bands at 60 k-points): 1.7 to 2.3 min each on 16 vCPUs (Intel Xeon).", "BoltzTraP2, band interpolation and Boltzmann transport, 3 runs (12 atoms, 8 bands): from 6 s to 8 s (both of those: 222 irreducible k-points) on 4 vCPUs (Intel Xeon), summing to 21 s.", "BoltzTraP2, band interpolation and search for valleys (12 atoms, 8 bands, 108 irreducible k-points): 4 s on 4 vCPUs (Intel Xeon).", "Together these used 4.9 vCPU-hours."]}}